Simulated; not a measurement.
{"formula": "BaLa2ZnO5", "space_group": "I4/mcm", "property": "Seebeck coefficient against doping and temperature", "of": {"carriers": "holes"}, "method": {"name": "Boltzmann equation at a constant relaxation time, on r²SCAN's bands with spin–orbit coupling", "program": "The DFT code and BoltzTraP2 26.3.1"}, "notes": ["BoltzTraP2 interpolated the bands from 72 k-points that symmetry leaves distinct, and misses further points near the edges by about 2 meV.", "Each mass is that of one parabolic band with as many holes and the same conductivity or Seebeck coefficient.", "The values without an axis are for grains of all orientations side by side.", "While one sign of carrier conducts, the coefficient depends on how the relaxation time changes with energy, and not on its length. The second set of values has scattering in proportion to the density of states, which in doped crystals missed measurements by more, nearly always falling short, and sometimes had the wrong sign.", "Doping only moves the Fermi level in the static crystal's bands, which is crude at 10²¹ per cm³. Phonon drag and polarons are left out, and whether the crystal can be so doped or so heated isn't calculated.", "The remaining notes are on the crystal's structure and ground state.", "The gap in r²SCAN is typically 20 to 30% too narrow, by our tests."], "caution": "Some of these results are doubtful; see the notes after them.", "values": {"net_doping_per_cm3": [1e+18, 1e+19, 1e+20, 1e+21], "seebeck_coefficient_microvolt_per_K": {"300 K": [556, 362, 192, 73], "600 K": [686, 489, 297, 133], "900 K": [754, 556, 360, 178]}, "seebeck_coefficient_with_scattering_by_density_of_states_microvolt_per_K": {"300 K": [458, 265, 105, 24], "600 K": [584, 387, 200, 54], "900 K": [658, 460, 266, 92]}, "seebeck_coefficient_by_axis_microvolt_per_K": {"a": {"300 K": [552, 358, 191, 74], "600 K": [686, 488, 297, 132], "900 K": [752, 554, 358, 176]}, "c": {"300 K": [564, 369, 194, 72], "600 K": [687, 490, 297, 134], "900 K": [756, 558, 362, 181]}}, "conductivity_over_relaxation_time_1e18_per_ohm_m_s": {"300 K": [0.018, 0.18, 1.7, 15], "600 K": [0.015, 0.15, 1.5, 13], "900 K": [0.012, 0.12, 1.1, 9.8]}, "conductivity_over_relaxation_time_by_axis_1e18_per_ohm_m_s": {"a": {"300 K": [0.018, 0.18, 1.7, 15], "600 K": [0.015, 0.15, 1.4, 12], "900 K": [0.011, 0.11, 1.1, 9.4]}, "c": {"300 K": [0.019, 0.19, 1.9, 16], "600 K": [0.016, 0.16, 1.6, 14], "900 K": [0.012, 0.12, 1.2, 10]}}, "fermi_level_below_the_valence_band_top_eV": {"300 K": [-0.1, -0.03, 0.04, 0.17], "600 K": [-0.27, -0.15, -0.02, 0.14], "900 K": [-0.48, -0.3, -0.11, 0.09]}, "conductivity_mass_in_electron_masses": {"300 K": [1.5, 1.5, 1.6, 1.8], "600 K": [1.8, 1.8, 1.9, 2.2], "900 K": [2.4, 2.4, 2.5, 2.9]}, "seebeck_mass_in_electron_masses": {"300 K": [1.6, 1.7, 1.9, 2.5], "600 K": [2.2, 2.2, 2.3, 2.6], "900 K": [2.5, 2.5, 2.5, 2.6]}, "highest_power_factor_over_relaxation_time_1e10_W_per_m_K2_s": {"300 K": 8.9, "600 K": 23, "900 K": 31}, "doping_at_that_power_factor_per_cm3": {"300 K": 5e+20, "600 K": 8e+20, "900 K": 1e+21}, "seebeck_coefficient_at_that_power_factor_microvolt_per_K": {"300 K": 103, "600 K": 147, "900 K": 178}, "gap_of_these_bands_eV": 3.56}, "structure": {"cell": {"a": 6.905, "c": 11.588}, "sites": [["Ba", "4a", 0, 0, 0.25], ["La", "8h", 0.1747, 0.6747, 0], ["Zn", "4b", 0, 0.5, 0.25], ["O", "4c", 0, 0, 0], ["O", "16l", 0.1452, 0.6452, 0.3661]], "relaxed_in": "r²SCAN", "starting_structure": "a measured one from the Crystallography Open Database"}, "ground_state": {"method": "r²SCAN", "program": "dft", "energy_above_hull_meV_per_atom": 0, "magnetic_order": "none"}, "notes_on_the_results": {"notes": ["The bands have a gap of 3.56 eV, against a gap of 3.59 eV without spin–orbit coupling. r²SCAN puts empty f bands too low and filled ones too high, so these results would be unreliable if the narrow f bands of La lay near a band edge, which this calculation doesn't tell.", "Within 0.3 eV of their top, the valence bands have maxima at Γ (one valley), at Γ (one valley, 0.07 eV lower) and at a point near k = (0.33, 0.33, 0) (4 valleys, 0.30 eV lower). Here k is in the reciprocal axes of the conventional cell. Valleys with a barrier of under 15 meV between them count as one.", "The highest power factor is sought among the dopings of 10¹⁷ to 10²¹ per cm³ that give the coefficient the carriers' own sign, and leave the Fermi level within 0.5 eV of the gap. At 900 K it is still rising at one of those limits."], "on_the_method": {"known_error": "In our only tests with gaps over 1 eV in r²SCAN, on three oxides and TiCoSb, whose gaps reach 2.2 eV, it fell short of all 14 measured coefficients, typically by a third."}}, "run_times": {"this_property": ["r²SCAN+SOC single point with band energies, 3 runs (18 atoms, 32 k-points): from 18 s (bands at 15 k-points) to 59 s (bands at 72 k-points) on 16 vCPUs (AMD EPYC), summing to 98 s.", "BoltzTraP2, band interpolation and Boltzmann transport (18 atoms, 17 bands, 72 irreducible k-points): 5 s on 4 vCPUs (AMD EPYC).", "BoltzTraP2, band interpolation and search for valleys (18 atoms, 17 bands, 72 irreducible k-points): 2 s on 4 vCPUs (AMD EPYC).", "Together these used 27 vCPU-minutes."]}}